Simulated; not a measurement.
{"formula": "CdMn3Cl8", "space_group": "R-3m", "property": "electric field gradients and quadrupole couplings", "method": {"name": "r²SCAN+U+rVV10 (U = 1.7 eV on Mn)", "program": "dft", "known_error": "In our tests on 74 crystals, none a known magnet or with a U, 83 quadrupole couplings lay typically 10% from the measured ones, but small ones can be far off, and in four salts with nearly degenerate d orbitals Fe's Mössbauer splittings were mostly 1.6 to 3 times too large."}, "notes": ["The gradients are for atoms at rest. Vzz is the tensor's principal value of largest size. A coupling is the size of eQVzz/h, for the isotope's tabulated quadrupole moment Q (Stone, IAEA, INDC(NDS)-0833, 2021). A site's number counts its element's sites in the structure's order.", "The gradients are those of the magnetic state, whose order, uneven filling of the orbitals or slight distortion can give a site a gradient or an asymmetry that the structure's symmetry forbids. Where it makes a site's atoms differ, the largest is given. An NQR line leaves out the hyperfine field of that order, which would split it.", "The remaining notes are on the crystal's structure and ground state.", "In our tests on five chlorides and bromides, the gap in r²SCAN with a U was up to 1.5 eV too narrow.", "r²SCAN+U+rVV10 can choose the wrong magnetic order, or give one to a crystal that really has none."], "structure": {"cell": {"a": 7.459, "c": 17.439}, "sites": [["Cd", "3a", 0, 0, 0], ["Mn", "9e", 0.5, 0, 0], ["Cl", "6c", 0, 0, 0.2538], ["Cl", "18h", 0.1621, 0.8379, 0.5861]], "relaxed_in": "r²SCAN+U+rVV10 (U = 1.7 eV on Mn)", "starting_structure": "a calculated one from the Alexandria database"}, "values": {"sites": {"Cd": {"Vzz_1e21_V_per_m2": 2.18, "asymmetry": 0.0}, "Mn": {"Vzz_1e21_V_per_m2": 0.9, "asymmetry": 0.42, "isotope": "55Mn", "quadrupole_coupling_size_MHz": 7.19, "highest_NQR_line_MHz": 2.09}, "Cl1": {"Vzz_1e21_V_per_m2": -2.81, "asymmetry": 0.0, "Vzz_axis": "along c", "isotope": "35Cl", "quadrupole_coupling_size_MHz": 5.55, "highest_NQR_line_MHz": 2.77}, "Cl2": {"Vzz_1e21_V_per_m2": -2.58, "asymmetry": 0.22, "Vzz_axis": "at 52° to its shortest bond (to Mn)", "isotope": "35Cl", "quadrupole_coupling_size_MHz": 5.11, "highest_NQR_line_MHz": 2.57}}}, "ground_state": {"method": "r²SCAN+U+rVV10", "program": "dft", "energy_above_hull_meV_per_atom": 3, "magnetic_order": "antiferromagnetic"}, "notes_on_the_results": {"notes": ["By Löwdin's projections, Cl1's p orbital along the axis of Vzz holds 1.90 electrons, and the two across it 1.87 each on average; Cl2's p orbital along the axis of Vzz holds 1.90 electrons, and the two across it 1.87 each on average. These counts move charge from anions to cations, so they compare only between sites with like neighbours, and to about 0.03 electron. In our tests an imbalance of under 0.2 electron followed the gradient poorly.", "The remaining notes are on the crystal's structure and ground state.", "The crystal's relaxation began in space group C2/m with 12 atoms in the primitive cell, and ended within 0.03 Å of the higher symmetry of space group R-3m."]}, "run_times": {"this_property": ["r²SCAN+U+rVV10 single point with electric field gradients (24 atoms, 72 k-points, spin-polarised): 27 s on 16 vCPUs (AMD EPYC).", "r²SCAN+U+rVV10 single point (24 atoms, 72 k-points, spin-polarised): 44 s on 16 vCPUs (AMD EPYC).", "Together these used 19 vCPU-minutes."]}}